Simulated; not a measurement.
{"material": "amorphous SiO₂/largely crystalline HfO₂ with an oxide layer of 75% Y and 25% Tl", "family": "dipole layers between amorphous silica and largely crystalline hafnia", "design": {"dopant": "Tl", "codopant": "Y", "share": 75}, "added_cations_1e14_per_cm2": {"Tl": 1.81, "Y": 5.44}, "method": "Learned potentials made this structure. NEP89 quenched the two films, and PET-MAD relaxed them, and then, with every mass set to 25 u, melted the middle of the stack at 5000 K, held it at 3200 K for 4.5 ps, cooled it to 1400 K in 9 ps and then to 100 K, and relaxed it. r²SCAN at 500 eV (PAW, Γ point, dipole correction) then relaxed it for up to 12 steps, towards 0.12 eV/Å. Atoms tagged 0 stayed where the potentials put them, and those tagged 2 moved as one body. The undoped stacks' and crystalline oxides' values were calculated beforehand in the DFT code, with the same PAW files. A threshold shift is the vacuum step of a blank, which is the same stack with a layer of HfO₂, less this stack's.", "check_against_measurements": "This method missed its check: for six elements, differences between mean shifts were 0.32 V off, where 0.25 was allowed and predicting no change gives 0.44. That supports a large change's direction, and not its size. The other quantities are unchecked. No measured shift was compared for Tl. Measured with Y alone, in other stacks: −0.14 V for 0.1 nm of its oxide, and −0.22 V for 0.7 nm (Zheng et al., IEEE Transactions on Electron Devices, 2022).", "limits": "There is no silicon channel, gate metal or fixed charge, and the layer was put at the interface by hand. The potentials have no explicit long-range electrostatics. PET-MAD's energies favour large dipoles more than r²SCAN's do, so it probably exaggerates differences between layers. The slab's free faces can set its gap. The melt's height is fixed by an assumed volume for each oxide, which the added thickness mostly repeats.", "note": "This is one small glass. Its step scatters from glass to glass by 0.6 to 1.2 V, depending on the layer, so only the mean of many is a prediction. A state's shares are as the DFT code divides it among the atoms, and another division would give other shares.", "zero_of_the_shifts": "The blank only adds HfO₂ to HfO₂, which should shift nothing, yet its vacuum step lies 0.26 ± 0.05 V from that of the stack with no layer, for an unknown cause. So the zero of these shifts is unsure by about that much, and those from the blank were mostly more negative than the measured ones.", "threshold_shift_of_all_cells_V": {"mean": -0.614, "standard_error": 0.071, "cells": 126, "mean_from_the_stack_with_no_layer": -0.345}, "r2SCAN": {"vacuum_step_hafnia_less_silica_eV": -1.249, "slab_gap_eV": 3.854, "highest_filled_state_shares": {"Si": 0.02, "O": 0.69, "Hf": 0.01, "Y": 0.03, "Tl": 0.26}, "lowest_empty_state_shares": {"Si": 0.0, "O": 0.4, "Hf": 0.6, "Y": 0.0, "Tl": 0.0}, "threshold_shift_V": -0.583, "largest_force_left_eV_per_angstrom": 0.081, "dopants": {"Tl": {"effective_coordination_number": 4.67, "oxygen_bond_angstrom": 2.749, "share_of_its_oxygens_on_Si": 0.82, "share_of_its_oxygens_on_Hf": 0.09}, "Y": {"effective_coordination_number": 4.85, "oxygen_bond_angstrom": 2.274, "share_of_its_oxygens_on_Si": 0.59, "share_of_its_oxygens_on_Hf": 0.41}}, "Si_O_Si_bridges": 42, "oxygens_on_one_Si": 12, "O_O_bonds": 0}, "structure_from_the_learned_potentials": {"cell_angstrom": [10.5, 10.5, 29.0], "elements": "Si O O O O Si O Si O O O O O O O O Si O O O O Si Si O Si Si Si Si O O O O O O O O O Si O O O Si Si O O O Si O Si Si Si Si O O Si O O O O O O O Si Si O O Si Si O Si O O Hf O O O Hf O O Hf O Hf Hf Hf O O O Hf Hf Hf O O O O O O O O O O O Hf O Hf Hf O O O Hf Hf O Hf O Hf O O O O O Hf Hf O O O O O Hf O O O O Hf Hf O Hf O O O O O O O Hf Hf Y O Y Y O O Tl O O Y O O O Tl Y O O Y", "tags": "111110011001101000000000011101110111111111001001100110110110101100000001212111111121211212121212122122221121111111212222212221112212211122221222111111111111111111", "positions_angstrom": [[1.404, 9.66, 11.318], [5.986, 3.383, 10.947], [8.538, 1.056, 10.904], [1.548, 8.026, 11.223], [4.219, 0.106, 10.354], [8.188, 0.898, 6.722], [1.486, 5.811, 5.073], [4.131, 0.238, 11.995], [9.792, 6.642, 11.382], [5.612, 6.841, 7.069], [10.018, 4.666, 8.332], [8.308, 3.422, 9.825], [8.225, 6.217, 16.479], [2.063, 1.444, 7.693], [8.821, 9.095, 10.215], [3.98, 1.221, 5.744], [5.26, 0.381, 6.315], [0.76, 6.857, 7.388], [5.217, 0.581, 7.915], [10.128, 4.132, 5.826], [8.543, 2.496, 7.048], [6.962, 6.324, 7.868], [1.515, 7.2, 5.982], [6.756, 0.891, 5.91], [4.861, 9.972, 9.023], [0.904, 6.493, 11.157], [9.381, 2.304, 10.358], [8.181, 1.324, 14.894], [9.312, 0.175, 5.747], [2.55, 10.309, 12.274], [7.538, 5.373, 11.569], [1.422, 5.491, 12.25], [3.102, 7.544, 6.196], [10.491, 10.072, 11.961], [4.364, 1.843, 12.413], [4.996, 9.714, 12.858], [6.256, 9.346, 9.596], [4.357, 5.478, 13.982], [1.565, 10.317, 9.846], [10.404, 1.753, 9.2], [6.552, 5.407, 9.182], [5.219, 3.272, 12.381], [1.259, 4.335, 5.786], [4.125, 8.691, 8.33], [1.378, 5.888, 9.7], [7.865, 5.227, 7.002], [2.407, 1.551, 6.062], [8.12, 6.998, 13.594], [8.72, 6.072, 12.45], [0.943, 5.465, 8.209], [9.067, 4.085, 7.081], [7.751, 9.155, 9.022], [6.012, 3.342, 13.791], [0.387, 9.993, 7.612], [8.923, 10.092, 11.509], [7.983, 9.706, 12.694], [1.448, 0.438, 5.366], [10.201, 2.96, 11.61], [6.188, 3.609, 16.619], [7.754, 7.709, 8.3], [0.518, 3.056, 14.269], [8.077, 10.421, 8.067], [7.112, 4.395, 10.349], [9.834, 3.175, 13.183], [0.643, 8.482, 5.429], [5.111, 9.277, 5.99], [0.287, 9.986, 5.988], [4.492, 8.036, 6.874], [2.027, 2.975, 5.329], [0.948, 0.635, 8.613], [1.867, 4.512, 7.289], [9.383, 0.224, 15.089], [8.461, 9.658, 22.389], [2.526, 2.34, 16.405], [4.58, 9.651, 23.875], [9.034, 2.653, 20.268], [4.779, 0.84, 19.663], [8.568, 2.422, 16.135], [0.713, 9.722, 19.781], [7.534, 6.412, 18.308], [0.574, 1.692, 18.427], [10.049, 7.971, 19.824], [0.626, 0.897, 23.486], [7.111, 9.676, 17.925], [7.346, 0.909, 22.106], [8.673, 6.259, 20.137], [0.801, 7.645, 18.158], [5.877, 0.904, 23.499], [2.057, 6.102, 18.782], [3.218, 6.142, 22.395], [8.749, 9.616, 20.349], [1.771, 9.644, 23.913], [3.634, 4.364, 14.933], [4.58, 6.146, 23.877], [3.319, 7.823, 18.286], [1.772, 6.142, 23.914], [6.085, 7.857, 18.077], [7.025, 6.158, 23.927], [1.775, 2.643, 23.913], [3.435, 6.169, 20.297], [4.63, 4.402, 21.912], [0.628, 7.895, 23.49], [4.626, 0.899, 21.914], [0.627, 4.394, 23.489], [7.337, 2.566, 17.894], [5.928, 5.946, 19.616], [4.583, 2.654, 23.868], [0.672, 6.175, 20.208], [9.808, 4.51, 19.769], [4.804, 7.908, 19.709], [3.457, 4.511, 18.286], [9.8, 0.795, 19.773], [0.892, 4.33, 18.484], [2.325, 2.706, 18.313], [9.873, 0.909, 21.902], [5.906, 0.892, 17.764], [9.877, 7.903, 21.906], [4.63, 7.894, 21.917], [9.83, 9.658, 23.86], [5.877, 4.404, 23.501], [8.463, 6.158, 22.395], [8.243, 4.358, 18.46], [7.348, 7.906, 22.109], [7.026, 2.655, 23.921], [7.023, 9.655, 23.918], [3.476, 9.566, 20.243], [4.764, 4.358, 19.825], [3.234, 0.748, 18.363], [2.099, 0.894, 22.098], [9.832, 6.152, 23.868], [0.99, 9.913, 16.752], [8.461, 2.658, 22.39], [3.216, 9.645, 22.396], [8.442, 0.761, 18.284], [2.103, 9.502, 18.374], [5.943, 9.686, 19.754], [9.875, 4.406, 21.906], [2.104, 7.893, 22.105], [7.348, 4.411, 22.111], [2.1, 4.394, 22.1], [3.392, 2.635, 20.205], [9.834, 2.654, 23.862], [5.879, 7.902, 23.504], [3.216, 2.646, 22.391], [1.502, 5.252, 14.332], [8.713, 8.146, 18.284], [6.703, 8.909, 14.076], [9.784, 8.255, 16.189], [5.944, 2.738, 19.532], [9.31, 4.772, 13.377], [2.791, 8.664, 14.894], [3.26, 6.642, 13.776], [8.568, 2.248, 13.563], [0.384, 1.463, 16.077], [0.708, 7.008, 15.233], [6.639, 0.863, 14.913], [7.533, 9.046, 16.109], [4.238, 6.99, 11.153], [7.407, 4.913, 14.989], [5.727, 6.16, 14.475], [4.401, 4.704, 12.47], [4.799, 2.462, 15.477]]}, "structure_after_r2SCAN": {"cell_angstrom": [10.5, 10.5, 29.0], "elements": "Si O O O O Si O Si O O O O O O O O Si O O O O Si Si O Si Si Si Si O O O O O O O O O Si O O O Si Si O O O Si O Si Si Si Si O O Si O O O O O O O Si Si O O Si Si O Si O O Hf O O O Hf O O Hf O Hf Hf Hf O O O Hf Hf Hf O O O O O O O O O O O Hf O Hf Hf O O O Hf Hf O Hf O Hf O O O O O Hf Hf O O O O O Hf O O O O Hf Hf O Hf O O O O O O O Hf Hf Y O Y Y O O Tl O O Y O O O Tl Y O O Y", "tags": "111110011001101000000000011101110111111111001001100110110110101100000001212111111121211212121212122122221121111111212222212221112212211122221222111111111111111111", "positions_angstrom": [[1.368, 9.648, 11.319], [5.98, 3.303, 10.845], [8.532, 1.053, 10.85], [1.512, 8.018, 11.216], [4.183, 0.088, 10.336], [8.188, 0.898, 6.722], [1.486, 5.811, 5.073], [4.107, 0.176, 11.973], [9.788, 6.541, 11.247], [5.612, 6.841, 7.069], [10.018, 4.666, 8.332], [8.303, 3.41, 9.76], [8.275, 6.094, 16.289], [2.063, 1.444, 7.693], [8.818, 9.082, 10.211], [3.98, 1.221, 5.744], [5.26, 0.381, 6.315], [0.76, 6.857, 7.388], [5.217, 0.581, 7.915], [10.128, 4.132, 5.826], [8.543, 2.496, 7.048], [6.962, 6.324, 7.868], [1.515, 7.2, 5.982], [6.756, 0.891, 5.91], [4.861, 9.972, 9.023], [0.911, 6.473, 11.115], [9.372, 2.296, 10.294], [8.203, 1.261, 14.75], [9.312, 0.175, 5.747], [2.528, 10.276, 12.272], [7.523, 5.29, 11.555], [1.434, 5.476, 12.21], [3.102, 7.544, 6.196], [10.46, 10.066, 11.968], [4.359, 1.775, 12.39], [4.97, 9.62, 12.795], [6.257, 9.357, 9.601], [4.43, 5.387, 13.869], [1.538, 10.322, 9.858], [10.39, 1.755, 9.139], [6.544, 5.403, 9.171], [5.218, 3.196, 12.277], [1.259, 4.335, 5.786], [4.125, 8.691, 8.33], [1.435, 5.885, 9.676], [7.865, 5.227, 7.002], [2.407, 1.551, 6.062], [8.211, 7.021, 13.468], [8.744, 6.018, 12.362], [0.943, 5.465, 8.209], [9.067, 4.085, 7.081], [7.748, 9.155, 9.019], [6.044, 3.274, 13.661], [0.387, 9.993, 7.612], [8.899, 10.101, 11.489], [7.923, 9.753, 12.656], [1.448, 0.438, 5.366], [10.229, 2.95, 11.518], [6.225, 3.486, 16.492], [7.754, 7.709, 8.3], [0.546, 3.004, 14.168], [8.077, 10.421, 8.067], [7.097, 4.354, 10.302], [9.865, 3.146, 13.088], [0.643, 8.482, 5.429], [5.111, 9.277, 5.99], [0.287, 9.986, 5.988], [4.492, 8.036, 6.874], [2.027, 2.975, 5.329], [0.948, 0.635, 8.613], [1.867, 4.512, 7.289], [9.401, 0.164, 14.932], [8.538, 9.528, 22.18], [2.569, 2.216, 16.219], [4.658, 9.521, 23.666], [9.085, 2.527, 20.056], [4.838, 0.719, 19.465], [8.607, 2.373, 15.976], [0.775, 9.608, 19.59], [7.604, 6.299, 18.111], [0.644, 1.601, 18.273], [10.122, 7.849, 19.618], [0.704, 0.767, 23.277], [7.192, 9.559, 17.786], [7.423, 0.779, 21.897], [8.748, 6.143, 19.929], [0.883, 7.537, 17.988], [5.955, 0.774, 23.29], [2.121, 5.977, 18.585], [3.295, 6.012, 22.186], [8.794, 9.49, 20.121], [1.849, 9.514, 23.704], [3.713, 4.295, 14.842], [4.658, 6.016, 23.668], [3.391, 7.699, 18.074], [1.85, 6.012, 23.705], [6.161, 7.738, 17.894], [7.103, 6.028, 23.718], [1.853, 2.513, 23.704], [3.506, 6.04, 20.091], [4.708, 4.272, 21.703], [0.706, 7.765, 23.281], [4.704, 0.769, 21.705], [0.705, 4.264, 23.28], [7.398, 2.445, 17.745], [5.996, 5.812, 19.407], [4.661, 2.524, 23.66], [0.742, 6.041, 20.01], [9.875, 4.385, 19.56], [4.863, 7.777, 19.5], [3.521, 4.383, 18.087], [9.865, 0.671, 19.572], [0.95, 4.218, 18.267], [2.396, 2.59, 18.12], [9.951, 0.779, 21.693], [5.981, 0.773, 17.628], [9.955, 7.773, 21.698], [4.708, 7.764, 21.708], [9.908, 9.528, 23.651], [5.954, 4.274, 23.292], [8.541, 6.028, 22.186], [8.312, 4.243, 18.269], [7.426, 7.776, 21.9], [7.104, 2.525, 23.712], [7.1, 9.525, 23.71], [3.528, 9.432, 20.034], [4.83, 4.238, 19.622], [3.3, 0.629, 18.163], [2.177, 0.764, 21.889], [9.909, 6.022, 23.659], [0.998, 9.817, 16.592], [8.539, 2.528, 22.182], [3.294, 9.515, 22.187], [8.544, 0.646, 18.052], [2.158, 9.379, 18.182], [5.993, 9.555, 19.577], [9.952, 4.276, 21.697], [2.181, 7.763, 21.896], [7.425, 4.281, 21.902], [2.177, 4.264, 21.891], [3.458, 2.507, 20.005], [9.911, 2.524, 23.653], [5.956, 7.772, 23.295], [3.293, 2.516, 22.182], [1.586, 5.16, 14.27], [8.792, 8.029, 18.067], [6.698, 8.728, 13.955], [9.823, 8.188, 15.964], [6.014, 2.621, 19.374], [9.336, 4.733, 13.302], [2.929, 8.515, 14.91], [3.349, 6.57, 13.68], [8.586, 2.222, 13.441], [0.401, 1.372, 15.946], [0.827, 6.947, 15.122], [6.651, 0.856, 14.828], [7.548, 8.971, 15.944], [4.212, 7.023, 11.148], [7.449, 4.714, 14.881], [5.826, 6.05, 14.315], [4.396, 4.618, 12.36], [4.835, 2.321, 15.326]]}, "run_times": ["melt and quench of 2 cells with the learned potential PET-MAD, 64 runs (162 atoms): 1,993 to 5,493 s each on 4 vCPUs (AMD EPYC, Intel Xeon).", "r²SCAN relaxation, 126 runs (162 atoms): 98 to 1,571 s each on 16 vCPUs (AMD EPYC, Intel Xeon).", "HSE06 single point, 3 runs (162 atoms): 834 to 1,563 s each on 16 vCPUs (Intel Xeon)."]}